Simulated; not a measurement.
{"subject": "Segregation of F as an interstitial to the coincidence interface of B20 CoSi(001) with N-terminated TiN(111)", "series": ["Guests as interstitials at the coincidence interface of B20 CoSi(001) with N-terminated TiN(111), in which the guest changes", "F as an interstitial at the interfaces of CoSi (B20), in which the other material or the faces that meet changes"], "method": "Plane-wave PAW r²SCAN, at a cutoff of 570 eV, with no spin–orbit coupling, zero-point energy or entropy. The periodic cell has 249 sites and one guest for every 1.15 nm² of the interface, 8.8 Å from its images. Its size is fixed, and its second interface, whose atoms are held, is 13.5 Å away across the CoSi. The learned potential PET-MAD proposed forms at the interface from 66 starts. r²SCAN relaxed 6 of those forms, mostly the likeliest to be lowest. The perfect crystal, in a cell of 128 sites, was searched likewise. Throughout, the perfect crystal included, the guest is an added atom. It may prefer another sort of site, which isn't compared here. A guest beside a vacancy wasn't tried, and a large one may lie lower there. Nor was it tried on the sites of the TiN or inside that, where it may lie lower. Relaxations ran to 0.015 eV/Å, looser than the program's default, on 3 k-points with a Gaussian smearing of 0.25 eV. Each energy is a single point on 24 k-points, at a smearing of 0.15 eV, with a search for lower electronic states, extrapolated to no smearing. In those the program solves a few k-points and interpolates to the rest, which isn't its default, and the search's trials take a coarser mesh. The other cells' meshes are about as dense. The other methods are such single points on r²SCAN's lowest structures, scaled to their own volume of CoSi: PBEsol (510 eV, lengths × 1.0007) and RPBE (510 eV, lengths × 1.0174). Neighbours are an element's atoms up to 1.25 times as far as its nearest. A segregation energy is a form's energy less that of the guest's lowest form in the perfect crystal, so a negative one means that the interface binds it. Whether the guest would dissolve or precipitate isn't tested.", "known_errors": "In our tests on 6 cases at interfaces, twice the area moved the lowest segregation energy by 0.04 eV on average (8% of the mean size, and at most 0.11 eV), and the change in the work of separation by 0.07 eV on average (8% of the mean size, and at most 0.18 eV). Harder searches on other potentials found a form over 0.05 eV lower, in the bulk or at the interface, in none of 20 random cases, and on the faces in 4 of 20. None of those tests had a compound wire or SiO2. An added guest in a conducting compound has many forms. ", "lab_check": "Too few measurements could be compared to pass or fail our segregation energies at interfaces. Against the only one, a loosely measured enthalpy at Al's interface with Al₂O₃, r²SCAN bound the guest too weakly, by 57% of the measured size.", "clean_interface": {"method": "r²SCAN", "surface_cells_of_wire_and_partner": [6, 15], "angle_between_their_shortest_lattice_vectors_deg": 0.0, "wire_strain_percent": 0, "partner_principal_strains_percent": [1.5, -2.4], "wire_thickness_A": 13.5, "partner_thickness_A": 8.8, "wire_atoms_in_a_full_layer": 24, "wire_atoms_added_at_the_interface": 0, "wires_outer_layers": [{"atoms": 24, "spacing_from_the_partners_first_layer_A": 2.03}], "pairs_across_the_interface": {"Co-N": {"shortest_A": 1.83, "within_2.36_A": {"pairs_per_nm2": 7.8, "mean_A": 1.98}}, "Co-Ti": {"shortest_A": 2.67, "within_3.43_A": {"pairs_per_nm2": 9.5, "mean_A": 3.05}}, "Si-N": {"shortest_A": 1.73, "within_2.18_A": {"pairs_per_nm2": 6.9, "mean_A": 1.8}}, "Si-Ti": {"shortest_A": 2.82, "within_3.25_A": {"pairs_per_nm2": 9.5, "mean_A": 3.06}}}, "work_of_separation_J_m2": 1.67, "work_of_adhesion_against_a_perfect_face_J_m2": 1.67, "work_of_parting_one_layer_within_the_wire_J_m2": 3.31, "doubts": ["Some of these results are doubtful; see the notes after them."], "found_by": "learned potentials' searches over translations and the number of the wire's formula units, with the lowest forms relaxed in r²SCAN. The orientation and termination were chosen, and the interface was kept sharp.", "notes_on_the_results": {"doubts": ["It has an electronic state 0.53 eV a cell below the one in which it was relaxed."]}}, "doubts": ["Some of these results are doubtful; see the notes after them."], "in_the_perfect_crystal": [{"form": "interstitial", "r²SCAN": {"nearest_site_of_the_clean_cell_A": 1.19, "guest_to_neighbours_A": {"Si": [1.71, 2.02], "Co": [1.89, 1.96]}, "guest_Voronoi_volume_A3": 8.9, "largest_move_of_the_host_A": 0.53, "guest_Bader_charge_e": -0.97, "guest_Hirshfeld_moment_muB": 0.06}, "PBEsol": {"guest_Hirshfeld_moment_muB": 0.03}, "RPBE": {"guest_Hirshfeld_moment_muB": 0.04}}], "at_the_interface": [{"form": "near a site of Si, whose atom it has pushed into a hole, 0.8 Å from the plane", "such_places_per_nm2": 0.87, "r²SCAN": {"site_without_the_guest": {"neighbours": "1 N at a mean 1.83 Å, 5 Co at a mean 2.45 Å and 3 Si at a mean 2.71 Å", "Voronoi_volume_A3": 10.8}, "guest_off_that_site_A": 0.73, "guest_to_neighbours_A": {"Si": [1.88], "Co": [2.13, 2.13, 2.25, 2.65], "N": [2.39, 2.44, 2.49]}, "guest_Voronoi_volume_A3": 10.2, "largest_move_of_the_host_but_for_the_pushed_atom_A": 0.28, "guest_Bader_charge_e": -0.85, "guest_Hirshfeld_moment_muB": 0.01, "segregation_energy_eV": -4.25}, "PBEsol": {"guest_Hirshfeld_moment_muB": 0.01}, "RPBE": {"guest_Hirshfeld_moment_muB": 0.01}}, {"form": "interstitial, 1.0 Å from the plane", "such_places_per_nm2": 0.87, "r²SCAN": {"nearest_site_of_the_clean_cell_A": 1.38, "guest_to_neighbours_A": {"Si": [1.79, 1.91], "Co": [2.05]}, "guest_Voronoi_volume_A3": 10.9, "largest_move_of_the_host_A": 0.54, "guest_Bader_charge_e": -0.97, "guest_Hirshfeld_moment_muB": 0.02, "segregation_energy_eV": -4.14}}, {"form": "interstitial, 1.0 Å from the plane", "such_places_per_nm2": 0.87, "r²SCAN": {"nearest_site_of_the_clean_cell_A": 1.14, "guest_to_neighbours_A": {"Si": [1.67], "Co": [1.93, 2.01]}, "guest_Voronoi_volume_A3": 10.6, "largest_move_of_the_host_A": 0.54, "guest_Bader_charge_e": -0.91, "guest_Hirshfeld_moment_muB": 0.01, "segregation_energy_eV": -3.96}}, {"form": "interstitial, 1.0 Å from the plane", "such_places_per_nm2": 0.87, "r²SCAN": {"nearest_site_of_the_clean_cell_A": 1.14, "guest_to_neighbours_A": {"Si": [1.69], "Co": [2.03, 2.18]}, "guest_Voronoi_volume_A3": 10.4, "largest_move_of_the_host_A": 1.11, "guest_Bader_charge_e": -0.9, "guest_Hirshfeld_moment_muB": 0.03, "segregation_energy_eV": -3.79}}, {"form": "interstitial, 0.8 Å from the plane", "such_places_per_nm2": 0.87, "r²SCAN": {"nearest_site_of_the_clean_cell_A": 1.3, "guest_to_neighbours_A": {"Si": [1.67], "Co": [1.87]}, "guest_Voronoi_volume_A3": 10.4, "largest_move_of_the_host_A": 0.51, "guest_Bader_charge_e": -0.92, "guest_Hirshfeld_moment_muB": 0.02, "segregation_energy_eV": -3.45}}, {"form": "on a site of Si, whose atom it has pushed into a hole, 0.8 Å from the plane", "such_places_per_nm2": 0.87, "r²SCAN": {"site_without_the_guest": {"neighbours": "1 N at a mean 1.83 Å, 5 Co at a mean 2.45 Å and 3 Si at a mean 2.71 Å", "Voronoi_volume_A3": 10.8}, "guest_off_that_site_A": 0.42, "guest_to_neighbours_A": {"Si": [1.66], "Co": [1.96], "N": [2.19, 2.58]}, "guest_Voronoi_volume_A3": 10.9, "largest_move_of_the_host_but_for_the_pushed_atom_A": 0.48, "guest_Bader_charge_e": -0.9, "guest_Hirshfeld_moment_muB": 0.02, "segregation_energy_eV": -3.43}}], "lowest_form": {"segregation_energy_eV": {"r²SCAN": -4.25, "PBEsol": -3.54, "RPBE": -3.5}, "agreement": "The methods agree on the sign. In r²SCAN, PBEsol and RPBE the interface binds the guest. They span 0.75 eV, or 18% of the largest."}, "cohesion": {"method": "The cell is parted between its two materials by 13 Å of vacuum, with a dipole correction, and relaxed. The change in the work of separation is the guest's energy on the faces less that in its lowest form at the interface (Rice and Wang's measure), so a positive one strengthens it and a negative one embrittles it. This is ideal brittle parting, with no plasticity, and it matters only as far as the guest gathers there. r²SCAN relaxed 5 forms on the faces, all but one from the potential. The two materials stay joined at the cell's second interface.", "lab_check": "This sort missed its lab check, of the sign of a guest's effect on adhesion. With the guest in the lowest form that counted on either face, r²SCAN (in some cases r²SCAN+rVV10) had the right sign in 12 of 13 cases where it lowers a measured adhesion, and in 6 of 11 where it raises one (3 of 11 before we found values on oxides' faces unsound, and stopped counting them). With the guest kept on the wire's face those were 9 of 13 and 9 of 11. Most of the measurements are loose, and a bare face can be far more reactive than a real one.", "doubts": ["Some of these results are doubtful; see the notes after them."], "with_the_guest_on_the_face_of_the_wire": {"form": "added, 1.8 Å beyond the outermost plane of the face of CoSi", "r²SCAN": {"guest_to_neighbours_A": {"Si": [1.63]}, "largest_move_of_the_host_A": 0.16, "guest_Bader_charge_e": -0.89, "guest_Hirshfeld_moment_muB": 0.01, "change_in_work_function_eV": 0.26, "segregation_energy_eV": -6.44}, "PBEsol": {"guest_Hirshfeld_moment_muB": 0.0}, "RPBE": {"guest_Hirshfeld_moment_muB": 0.01}, "change_in_work_of_separation_eV_per_guest": {"r²SCAN": -2.19, "PBEsol": -3.13, "RPBE": -3.0}, "at_this_coverage": {"r²SCAN": {"J_m2": -0.3, "percent_of_the_clean_work": -18.2}}, "agreement": "The methods agree on the sign. In r²SCAN, PBEsol and RPBE it lowers the work of this parting, which isn't the easiest. They span 0.94 eV, or 30% of the largest."}, "with_the_guest_on_the_face_of_the_other_material": {"form": "added, 2.4 Å beyond the outermost plane of the face of TiN, with an atom of Si pushed out of its site", "r²SCAN": {"site_without_the_guest": {"neighbours": "5 Co at a mean 2.35 Å and 3 Si at a mean 2.66 Å"}, "guest_to_neighbours_A": {"Si": [1.56]}, "largest_move_of_the_host_but_for_the_pushed_atom_A": 0.29, "guest_Bader_charge_e": -0.85, "guest_Hirshfeld_moment_muB": 0.0, "change_in_work_function_eV": -0.49, "segregation_energy_eV": -7.55}, "PBEsol": {"guest_Hirshfeld_moment_muB": 0.0}, "RPBE": {"guest_Hirshfeld_moment_muB": 0.0}, "change_in_work_of_separation_eV_per_guest": {"r²SCAN": -3.3, "PBEsol": -3.88, "RPBE": -3.52}, "at_this_coverage": {"r²SCAN": {"J_m2": -0.46, "percent_of_the_clean_work": -27.5}}, "agreement": "The methods agree on the sign. In r²SCAN, PBEsol and RPBE it lowers the work of separation of the interface. They span 0.58 eV, or 15% of the largest."}, "notes_on_the_results": {"doubts": ["In r²SCAN and RPBE, on the faces, the cell without the guest is magnetic, which may be an artefact.", "In its form on the TiN the guest has taken a Si atom of the wire with it, and left that site empty."]}}, "structure": {"about": "The lowest form at the interface, relaxed in r²SCAN, in Å, from the guest outwards. The interface is normal to z.", "cell": [[8.764, 0.0, 0.0], [-4.382, 13.147, 0.0], [0.747, -0.185, 22.295]], "atoms": "F 0.00 0.00 0.00; Si -1.57 0.70 0.76; Co 0.60 -2.04 0.02; Co 1.86 0.04 -1.04; Co 0.27 2.23 -0.15; N -0.25 1.68 1.69; N 1.39 -1.01 1.74; N -1.58 -0.75 1.77; Co -0.44 1.02 -2.40; Si 0.42 -1.21 -2.36; Ti -0.02 -0.09 2.83; Si -1.83 -2.00 -0.97; Co -2.70 0.05 -1.15; Si -1.80 2.36 -1.10; Si 2.63 2.08 -0.02; Si 2.66 -2.08 -0.96; N 2.79 1.69 1.73; Si 1.79 1.00 -3.10; N -2.94 1.65 1.65; Co -1.74 -1.19 -3.21; N -0.13 -3.52 1.53; Ti 2.79 -0.07 2.72; Si 0.49 3.19 -2.21; Ti 1.30 2.63 2.62; Ti 1.43 -2.70 2.61; Co -0.51 -3.33 -2.19; Ti -1.57 -2.57 2.65; Si 4.05 -0.09 -0.06; Ti -1.55 2.65 2.88; Ti -3.06 -0.04 2.89; Si -2.62 0.96 -3.18; Si -0.34 -4.26 -0.07; Co -3.81 2.04 -0.14; N 1.38 0.85 4.01; Co 2.66 -1.19 -3.21; N -0.08 -1.81 3.96; N -1.54 0.87 4.06; Si -0.76 4.40 0.07; Si -0.43 0.14 -4.52; Co 3.88 1.00 -2.27; N 4.30 -0.87 1.56; Co 1.66 4.39 -0.35; Co 1.67 -4.27 -1.16; Si -4.01 -1.29 -2.33; N -3.02 -3.46 1.56; Co -1.72 3.23 -3.22; N -1.48 4.33 1.70; N 1.42 4.35 1.71; Co 0.42 -2.12 -4.46; N 2.90 -3.69 1.62; Si 1.77 -3.42 -3.17; Co 0.45 2.32 -4.42; Co -2.64 -4.32 -0.81; N 2.84 -1.82 3.96; Co 2.63 3.25 -3.20; N -3.02 -1.79 3.97; N -0.06 3.48 4.03; Si -2.64 -3.47 -3.07; Co -2.73 4.45 -1.12; Co 4.88 -2.26 0.06; Ti 1.38 -0.95 5.23; Ti -1.55 -0.89 5.20; Ti -0.08 1.74 5.23; Si 3.60 -4.26 0.04; Si -4.08 3.11 -2.26; Co 1.71 0.08 -5.35; Co 3.92 -3.42 -2.25; Ti 4.30 -2.65 2.67; Ti -4.42 2.56 2.66; Co -0.48 5.35 -2.18; Ti -0.03 5.29 2.68; Ti -0.06 -5.33 2.64; Si -1.82 -2.08 -5.31; Si 3.95 0.14 -4.49; Co -2.68 0.07 -5.36; N 2.83 3.45 4.02; Si -1.81 2.33 -5.31; N -4.50 0.87 4.01; N -1.54 -4.41 3.92; Si 0.31 -5.67 -2.23; N 1.37 -4.43 3.97; N -3.03 3.48 4.02; Ti 2.84 1.73 5.22; Si -0.45 -4.26 -4.47; Ti -0.08 -3.52 5.13; Si 2.57 -2.08 -5.32; Si -4.69 4.19 0.04; Ti -3.03 1.73 5.25; Si 1.73 5.34 -2.91; Si 2.58 2.34 -5.29; Co -3.96 2.30 -4.43; Si -0.42 4.55 -4.45; N -0.05 -0.03 6.40; Co 0.55 -6.40 0.05; N -4.48 4.36 1.75; Ti -2.97 5.25 2.71; N 1.41 -6.22 1.73; Co -1.75 -5.56 -3.14; Ti 2.85 -5.33 2.79; N -1.54 -6.28 1.65; Si -1.86 -6.44 -0.12; Co -0.49 0.99 -6.62; Si -2.64 5.37 -3.11; Ti 4.28 -0.92 5.20; Si 0.38 -1.26 -6.67; Ti 2.84 -3.56 5.18; Co 4.82 -2.14 -4.46; Ti 1.35 4.33 5.24; Ti -3.00 -3.52 5.16; Co 2.65 -5.57 -3.17; Si 2.53 -6.40 -0.94; Ti -1.53 4.35 5.26; N 2.82 -0.02 6.44; N 1.37 -2.66 6.38; N -1.53 -2.67 6.37; Co 1.69 -4.31 -5.35; N -3.03 -0.05 6.41; N 1.37 2.63 6.48; N -1.53 2.63 6.46; Co 1.69 4.48 -5.32; Si 3.95 -4.27 -4.49; N 4.33 -4.41 3.97; Si 0.38 3.15 -6.64; Co -2.68 -4.31 -5.35; N 1.39 6.10 4.03; N -1.53 6.08 4.02; Co -2.70 4.49 -5.32; Co -0.51 -3.39 -6.64; Co -5.02 5.42 -1.90; Si 4.79 -5.63 -2.21; N 4.31 -6.15 1.76; Si 1.76 0.93 -7.46; Ti -1.52 0.81 7.58; Co 0.40 -6.49 -4.41; Co -1.76 -1.23 -7.56; Si -4.00 -1.26 -6.66; Co 4.57 -6.43 -0.04; Ti 1.30 0.90 7.73; Ti -0.10 -1.84 7.74; Si -2.62 0.94 -7.46; Si -4.83 4.55 -4.44; Co 2.61 -1.23 -7.53; Ti -4.43 4.34 5.26; N 4.30 -2.67 6.40; Ti -1.52 -6.15 5.18; Ti 5.78 -5.19 2.58; Ti 1.37 -6.21 5.25; Co -4.87 0.99 -6.60; N -0.08 -5.29 6.38; N -4.48 2.58 6.49; N -0.09 5.24 6.45; Co -1.78 3.19 -7.50; Si -4.02 3.17 -6.63; Ti -5.95 5.20 2.83; Ti -3.00 -1.77 7.65; Co 3.88 -3.41 -6.64; Ti 2.86 -1.76 7.71; Si 1.73 -3.47 -7.52; Si -1.82 -6.44 -5.27; Co -0.49 5.39 -6.59; N -4.45 6.10 4.00; Co 2.62 3.21 -7.49; Ti -0.04 3.52 7.82; Si -2.62 -3.46 -7.52; Si 2.56 -6.44 -5.29; Si 0.35 -5.61 -6.68; N 2.86 -5.29 6.42; N -1.55 -0.91 8.62; N 1.35 -0.87 8.69; Ti 1.36 -4.40 7.57; N -3.00 5.22 6.51; Ti 4.33 0.78 7.71; Si -0.43 0.08 -8.87; Ti 2.85 3.45 7.74; N -0.14 1.81 8.77; Ti -3.02 3.41 7.75; Ti -1.48 -4.46 7.70; Co 0.41 -2.17 -8.77; Co 0.44 2.25 -8.75; Ti 4.32 -6.16 5.20; Co 4.82 -6.50 -4.38; Si 1.75 5.35 -7.46; N -2.94 1.56 8.75; N -0.03 -3.54 8.72; N 2.83 1.73 8.89; Co -1.77 -5.56 -7.55; Si -2.65 5.35 -7.46; Si 3.94 0.11 -8.77; Co 2.59 -5.57 -7.53; N 2.80 -3.54 8.65; N 4.28 -0.94 8.72; Co -4.88 5.40 -6.60; Co 1.67 0.06 -9.69; Co -3.91 -2.13 -8.78; Co -3.93 2.28 -8.73; N -2.92 -3.51 8.72; Si -0.42 4.49 -8.75; Ti 1.39 6.15 7.61; Ti 4.34 -4.42 7.74; Si 4.76 -5.63 -6.65; N 1.45 4.52 8.79; Si -0.49 -4.26 -9.04; Ti -1.52 6.15 7.75; Co -2.69 0.10 -9.64; N -1.58 4.33 8.92; N 5.77 -5.25 6.39; Si -1.80 2.31 -9.66; Si -1.74 -2.06 -9.80; N -5.89 5.23 6.43; Si 2.49 -2.04 -9.69; Si 2.55 2.36 -9.61; Si 1.06 -1.21 10.44; Si -2.17 0.99 10.31; Si 3.94 -4.29 -8.84; Co -1.26 -1.14 10.45; N -1.54 -6.16 8.64; N 1.41 -6.04 8.80; Co -0.87 2.91 10.33; Co 1.71 4.48 -9.69; N -4.46 4.29 8.86; Si 2.55 0.94 10.49; Ti -4.44 6.00 7.87; Co 0.42 -6.49 -8.78; Co -0.44 1.00 -10.91; Co -2.71 4.42 -9.68; Co 1.53 -4.36 -10.01; Co -2.68 -4.26 -9.81; Si -4.85 4.55 -8.84; Co 3.44 -1.17 10.46; Si -2.20 -3.41 10.33; Si 2.57 -3.35 10.36; Co 0.13 -3.49 10.72; Co 3.40 3.10 10.32; Si 0.41 3.10 -10.97; N 4.34 -6.11 8.69; Si 2.15 5.10 10.36; Si -4.06 -1.23 -10.96; Si -1.80 -6.46 -9.71; Si -1.83 5.13 10.49; Co -4.90 1.04 -10.76; Si 2.50 -6.41 -9.68; Co 4.82 -6.49 -8.76; Co 3.81 -3.38 -10.83; Co -0.54 5.31 -10.76; Co -1.26 -5.90 10.43; Si -4.03 3.12 -10.95; Si 1.05 -5.84 10.58; Co 3.46 -5.88 10.32; Co -4.85 5.35 -11.08; Si 4.69 -5.70 -11.00"}, "notes_on_the_results": {"doubts": ["r²SCAN gives CoSi moments here that are probably that functional's error, and which have moved its values at such interfaces by up to about 30%. So the other methods are the better guide.", "In r²SCAN, in the perfect crystal, the final single point has forces of up to 0.46 eV/Å, so the form may lie somewhat lower.", "In r²SCAN and RPBE, at the interface, the cell without the guest is magnetic, which may be an artefact."]}, "run_times": ["relaxations with the learned potential PET-MAD, which propose the guest's sites, 4 runs (128 to 249 atoms): 366 to 684 s each on 16 vCPUs (AMD EPYC, Intel Xeon).", "r²SCAN relaxation, 5 runs (128 to 129 atoms): 208 to 440 s each on 8 vCPUs (AMD EPYC, Intel Xeon).", "r²SCAN single point, with a search for lower electronic states, in the DFT code (128 atoms): 631 s on 16 vCPUs (Intel Xeon).", "r²SCAN single point, with a search for lower electronic states, in the DFT code, 12 runs (129 to 250 atoms): 66 to 569 s each on one H100.", "PBEsol stresses of the perfect crystal, for its lattice, in the DFT code (8 atoms): 11 s on 16 vCPUs (AMD EPYC).", "PBEsol single point, with a search for lower electronic states, in the DFT code, 6 runs (129 to 250 atoms): 30 to 87 s each on one H100.", "PBEsol single point, with a search for lower electronic states, in the DFT code (128 atoms): 33 s on one H200.", "RPBE stresses of the perfect crystal, for its lattice, in the DFT code (8 atoms): 11 s on 16 vCPUs (AMD EPYC).", "RPBE single point, with a search for lower electronic states, in the DFT code, 6 runs (129 to 250 atoms): 34 to 178 s each on one H100.", "RPBE single point, with a search for lower electronic states, in the DFT code (128 atoms): 27 s on one H200.", "r²SCAN relaxation, 12 runs (249 to 250 atoms): 280 to 791 s each on 16 vCPUs (AMD EPYC, Intel Xeon, Intel Xeon 6975P-C).", "r²SCAN single point, with a search for lower electronic states, in the DFT code, in which at least one calculation stopped for want of memory (249 atoms): 7,076 s on 32 vCPUs (AMD EPYC).", "r²SCAN relaxation, 9 runs (249 to 250 atoms): 45 to 85 s each on one H100."]}